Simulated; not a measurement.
{"material": "amorphous Si₀.₆Al₀.₄O₁.₅₄N₀.₁₇ on GaN", "family": "amorphous insulators on GaN and silicon carbide", "design": {"channel": "GaN", "host": "Si", "guest": "Al", "share": 0.4, "nitrogen": 0.1}, "what": "one periodic stack of amorphous Si₀.₆Al₀.₄O₁.₅₄N₀.₁₇ and GaN(0001), with two interfaces", "formula": "Al19Ga120H18N129O80Si28", "method": "Quenched from the melt with the learned potential PET-MAD, and partly relaxed in r²SCAN with the channel's inner planes held. The barriers use this stack's line-up, HSE06 edges for the channel, and dielectric-dependent PBE0 edges for the vibrating glass. The channel is two mirrored halves, whose backs are capped with hydrogen and face each other across a gap.", "check_against_measurements": {"summary": "Barriers for holes were compared with 18 photoemission values from three groups, mostly of simple oxides on GaN. A change of insulator within one group's values was 0.63 eV off, against 1.03 eV for predicting no change, but among the metal oxides alone it was hardly better than predicting no change. Barriers for electrons failed the same check (1.6 eV off, no better than no change), and oxynitrides, the interface's own dipole and the other properties are unchecked.", "properties": {"barrier for holes": {"bar": "missed, with an error in a change of 0.63 eV, where 0.5 was allowed and predicting no change gives 1.03", "least_change_taken_as_resolved": "0.65 eV"}}, "failed": {"barrier for electrons": "an error in a change of 1.63 eV, against a bar of 0.50 and 1.60 for predicting no change"}}, "known_limit": "Against 12 measured cases on GaN and SiC, ten of this method's conduction edges were within about 0.8 eV, as often high as low. MgO's was about 3 eV too low, and that of an oxide of Al and Ti 1.5 eV too high. So a change in the barrier for electrons between insulators was no better than predicting none.", "caveats": ["By our own rule, a cell is partly crystallised if its cations' strongest Bragg peak is over half a perfect crystal's. Glassy ones have 0.15 to 0.4 of it, and some lie between.", "The hybrid's gaps of these glasses can miss those of real films by about 2 eV either way. Silica's is 9.9 eV against a measured 8.9 (Afanas'ev and Stesmans, 2000), and MgO's barriers on GaN are 2.3 eV for holes and 0.1 for electrons, against a measured 1.2 and 2.8 (Supardan and colleagues, 2019)."], "against_photoemission": "This very pair wasn't compared. In the check's SiO₂ on GaN, the barrier for holes is within 0.1 eV of the median of 2 series of measurements (whose values span 1.2 eV). Nitrogen moves the valence edge, and this design may miss by another amount.", "quench_ps": 13.8, "partly_crystallised": false, "strongest_bragg_peak_of_the_cations": 0.186, "barriers_ev": {"electrons": 3.984, "holes": 0.719}, "r2scan_gap_at_one_k_point_ev": 0.52, "largest_force_left_ev_angstrom": 0.027, "structure_from_learned_potential": {"lattice_angstrom": [[9.567, 5.524, 0.0], [-9.567, 5.524, 0.0], [0.0, 0.0, 47.092]], "sites_fractional": [["Ga", 0.9939, 0.4957, 0.5964], ["Ga", 0.1605, 0.831, 0.592], ["Ga", 0.0014, 0.0011, 0.5941], ["Ga", 0.167, 0.3363, 0.5956], ["Ga", 0.3277, 0.6708, 0.5947], ["Ga", 0.3434, 0.1696, 0.599], ["Ga", 0.4967, 0.5065, 0.5966], ["Ga", 0.6597, 0.8347, 0.5952], ["Ga", 0.4904, 0.0112, 0.5959], ["Ga", 0.6724, 0.33, 0.5957], ["Ga", 0.8286, 0.6658, 0.5937], ["Ga", 0.8363, 0.1678, 0.5974], ["N", 0.1597, 0.6636, 0.5817], ["N", 0.3206, 0.9961, 0.5798], ["N", 0.1712, 0.1696, 0.5838], ["N", 0.3318, 0.5053, 0.5817], ["N", 0.4937, 0.8401, 0.5831], ["N", 0.5063, 0.3405, 0.5841], ["N", 0.6618, 0.6687, 0.5824], ["N", 0.8307, 0.9972, 0.5828], ["N", 0.6665, 0.1605, 0.5815], ["N", 0.8337, 0.5019, 0.5817], ["N", 0.996, 0.8333, 0.5807], ["N", 0.9997, 0.3349, 0.5822], ["Ga", 0.1655, 0.6656, 0.5401], ["Ga", 0.3323, 0.0001, 0.5396], ["Ga", 0.1685, 0.1673, 0.5414], ["Ga", 0.3333, 0.5005, 0.5404], ["Ga", 0.499, 0.835, 0.541], ["Ga", 0.501, 0.3341, 0.5417], ["Ga", 0.6655, 0.6665, 0.5406], ["Ga", 0.8327, 0.0, 0.5409], ["Ga", 0.6669, 0.1654, 0.5406], ["Ga", 0.8337, 0.4998, 0.5405], ["Ga", 0.9997, 0.8335, 0.5396], ["Ga", 0.9997, 0.3335, 0.5408], ["N", 0.0, 0.5, 0.5271], ["N", 0.1667, 0.8333, 0.5271], ["N", 0.0, 0.0, 0.5271], ["N", 0.1667, 0.3333, 0.5271], ["N", 0.3333, 0.6667, 0.5271], ["N", 0.3333, 0.1667, 0.5271], ["N", 0.5, 0.5, 0.5271], ["N", 0.6667, 0.8333, 0.5271], ["N", 0.5, 0.0, 0.5271], ["N", 0.6667, 0.3333, 0.5271], ["N", 0.8333, 0.6667, 0.5271], ["N", 0.8333, 0.1667, 0.5271], ["Ga", 0.0, 0.5, 0.4855], ["Ga", 0.1667, 0.8333, 0.4855], ["Ga", 0.0, 0.0, 0.4855], ["Ga", 0.1667, 0.3333, 0.4855], ["Ga", 0.3333, 0.6667, 0.4855], ["Ga", 0.3333, 0.1667, 0.4855], ["Ga", 0.5, 0.5, 0.4855], ["Ga", 0.6667, 0.8333, 0.4855], ["Ga", 0.5, 0.0, 0.4855], ["Ga", 0.6667, 0.3333, 0.4855], ["Ga", 0.8333, 0.6667, 0.4855], ["Ga", 0.8333, 0.1667, 0.4855], ["N", 0.1667, 0.6667, 0.4719], ["N", 0.3333, 1.0, 0.4719], ["N", 0.1667, 0.1667, 0.4719], ["N", 0.3333, 0.5, 0.4719], ["N", 0.5, 0.8333, 0.4719], ["N", 0.5, 0.3333, 0.4719], ["N", 0.6667, 0.6667, 0.4719], ["N", 0.8333, 1.0, 0.4719], ["N", 0.6667, 0.1667, 0.4719], ["N", 0.8333, 0.5, 0.4719], ["N", 0.0, 0.8333, 0.4719], ["N", 1.0, 0.3333, 0.4719], ["Ga", 0.1667, 0.6667, 0.4304], ["Ga", 0.3333, 1.0, 0.4304], ["Ga", 0.1667, 0.1667, 0.4304], ["Ga", 0.3333, 0.5, 0.4304], ["Ga", 0.5, 0.8333, 0.4304], ["Ga", 0.5, 0.3333, 0.4304], ["Ga", 0.6667, 0.6667, 0.4304], ["Ga", 0.8333, 1.0, 0.4304], ["Ga", 0.6667, 0.1667, 0.4304], ["Ga", 0.8333, 0.5, 0.4304], ["Ga", 0.0, 0.8333, 0.4304], ["Ga", 1.0, 0.3333, 0.4304], ["N", 0.0, 0.5, 0.4168], ["N", 0.1667, 0.8333, 0.4168], ["N", 0.0, 0.0, 0.4168], ["N", 0.1667, 0.3333, 0.4168], ["N", 0.3333, 0.6667, 0.4168], ["N", 0.3333, 0.1667, 0.4168], ["N", 0.5, 0.5, 0.4168], ["N", 0.6667, 0.8333, 0.4168], ["N", 0.5, 0.0, 0.4168], ["N", 0.6667, 0.3333, 0.4168], ["N", 0.8333, 0.6667, 0.4168], ["N", 0.8333, 0.1667, 0.4168], ["Ga", 0.0, 0.5, 0.3752], ["Ga", 0.1667, 0.8333, 0.3752], ["Ga", 0.0, 0.0, 0.3752], ["Ga", 0.1667, 0.3333, 0.3752], ["Ga", 0.3333, 0.6667, 0.3752], ["Ga", 0.3333, 0.1667, 0.3752], ["Ga", 0.5, 0.5, 0.3752], ["Ga", 0.6667, 0.8333, 0.3752], ["Ga", 0.5, 0.0, 0.3752], ["Ga", 0.6667, 0.3333, 0.3752], ["Ga", 0.8333, 0.6667, 0.3752], ["Ga", 0.8333, 0.1667, 0.3752], ["N", 0.1667, 0.6667, 0.3616], ["N", 0.3333, 1.0, 0.3616], ["N", 0.1667, 0.1667, 0.3616], ["N", 0.3333, 0.5, 0.3616], ["N", 0.5, 0.8333, 0.3616], ["N", 0.5, 0.3333, 0.3616], ["N", 0.6667, 0.6667, 0.3616], ["N", 0.8333, 1.0, 0.3616], ["N", 0.6667, 0.1667, 0.3616], ["N", 0.8333, 0.5, 0.3616], ["N", 0.0, 0.8333, 0.3616], ["N", 1.0, 0.3333, 0.3616], ["H", 0.3333, 1.0, 0.3399], ["H", 0.1667, 0.1667, 0.3399], ["H", 0.3333, 0.5, 0.3399], ["H", 0.5, 0.8333, 0.3399], ["H", 0.6667, 0.6667, 0.3399], ["H", 0.6667, 0.1667, 0.3399], ["H", 0.8333, 0.5, 0.3399], ["H", 0.0, 0.8333, 0.3399], ["H", 1.0, 0.3333, 0.3399], ["Ga", 0.0015, 0.5034, 0.0016], ["Ga", 0.1696, 0.8377, 0.0015], ["Ga", 0.0077, 0.0038, 0.0012], ["Ga", 0.1708, 0.3398, 0.9999], ["Ga", 0.3383, 0.6689, 0.0074], ["Ga", 0.3417, 0.1674, 0.001], ["Ga", 0.5006, 0.4968, 0.9989], ["Ga", 0.6832, 0.8375, 0.9982], ["Ga", 0.5072, 0.0021, 0.001], ["Ga", 0.6678, 0.3309, 0.9995], ["Ga", 0.8371, 0.6649, 0.9984], ["Ga", 0.844, 0.1753, 0.9993], ["N", 0.1716, 0.6712, 0.0141], ["N", 0.3378, 0.9993, 0.015], ["N", 0.175, 0.1734, 0.0126], ["N", 0.3378, 0.5023, 0.0146], ["N", 0.5111, 0.8342, 0.012], ["N", 0.5032, 0.3345, 0.0142], ["N", 0.6686, 0.6656, 0.0115], ["N", 0.8402, 0.0045, 0.0137], ["N", 0.6751, 0.1679, 0.014], ["N", 0.8327, 0.4974, 0.014], ["N", 0.0008, 0.8352, 0.0143], ["N", 0.0082, 0.3414, 0.0146], ["Ga", 0.1655, 0.667, 0.0562], ["Ga", 0.3338, 1.0, 0.0558], ["Ga", 0.168, 0.1676, 0.055], ["Ga", 0.3339, 0.4983, 0.0561], ["Ga", 0.5039, 0.8357, 0.0555], ["Ga", 0.5009, 0.3335, 0.0552], ["Ga", 0.6671, 0.6664, 0.0541], ["Ga", 0.8342, 0.0011, 0.055], ["Ga", 0.6688, 0.168, 0.055], ["Ga", 0.8323, 0.4993, 0.0551], ["Ga", 0.9991, 0.8332, 0.0554], ["Ga", 0.0006, 0.3339, 0.0555], ["N", 0.0, 0.5, 0.0687], ["N", 0.1667, 0.8333, 0.0687], ["N", 0.0, 0.0, 0.0687], ["N", 0.1667, 0.3333, 0.0687], ["N", 0.3333, 0.6667, 0.0687], ["N", 0.3333, 0.1667, 0.0687], ["N", 0.5, 0.5, 0.0687], ["N", 0.6667, 0.8333, 0.0687], ["N", 0.5, 0.0, 0.0687], ["N", 0.6667, 0.3333, 0.0687], ["N", 0.8333, 0.6667, 0.0687], ["N", 0.8333, 0.1667, 0.0687], ["Ga", 0.0, 0.5, 0.1103], ["Ga", 0.1667, 0.8333, 0.1103], ["Ga", 0.0, 0.0, 0.1103], ["Ga", 0.1667, 0.3333, 0.1103], ["Ga", 0.3333, 0.6667, 0.1103], ["Ga", 0.3333, 0.1667, 0.1103], ["Ga", 0.5, 0.5, 0.1103], ["Ga", 0.6667, 0.8333, 0.1103], ["Ga", 0.5, 0.0, 0.1103], ["Ga", 0.6667, 0.3333, 0.1103], ["Ga", 0.8333, 0.6667, 0.1103], ["Ga", 0.8333, 0.1667, 0.1103], ["N", 0.1667, 0.6667, 0.1239], ["N", 0.3333, 1.0, 0.1239], ["N", 0.1667, 0.1667, 0.1239], ["N", 0.3333, 0.5, 0.1239], ["N", 0.5, 0.8333, 0.1239], ["N", 0.5, 0.3333, 0.1239], ["N", 0.6667, 0.6667, 0.1239], ["N", 0.8333, 1.0, 0.1239], ["N", 0.6667, 0.1667, 0.1239], ["N", 0.8333, 0.5, 0.1239], ["N", 0.0, 0.8333, 0.1239], ["N", 1.0, 0.3333, 0.1239], ["Ga", 0.1667, 0.6667, 0.1655], ["Ga", 0.3333, 1.0, 0.1655], ["Ga", 0.1667, 0.1667, 0.1655], ["Ga", 0.3333, 0.5, 0.1655], ["Ga", 0.5, 0.8333, 0.1655], ["Ga", 0.5, 0.3333, 0.1655], ["Ga", 0.6667, 0.6667, 0.1655], ["Ga", 0.8333, 1.0, 0.1655], ["Ga", 0.6667, 0.1667, 0.1655], ["Ga", 0.8333, 0.5, 0.1655], ["Ga", 0.0, 0.8333, 0.1655], ["Ga", 1.0, 0.3333, 0.1655], ["N", 0.0, 0.5, 0.179], ["N", 0.1667, 0.8333, 0.179], ["N", 0.0, 0.0, 0.179], ["N", 0.1667, 0.3333, 0.179], ["N", 0.3333, 0.6667, 0.179], ["N", 0.3333, 0.1667, 0.179], ["N", 0.5, 0.5, 0.179], ["N", 0.6667, 0.8333, 0.179], ["N", 0.5, 0.0, 0.179], ["N", 0.6667, 0.3333, 0.179], ["N", 0.8333, 0.6667, 0.179], ["N", 0.8333, 0.1667, 0.179], ["Ga", 0.0, 0.5, 0.2206], ["Ga", 0.1667, 0.8333, 0.2206], ["Ga", 0.0, 0.0, 0.2206], ["Ga", 0.1667, 0.3333, 0.2206], ["Ga", 0.3333, 0.6667, 0.2206], ["Ga", 0.3333, 0.1667, 0.2206], ["Ga", 0.5, 0.5, 0.2206], ["Ga", 0.6667, 0.8333, 0.2206], ["Ga", 0.5, 0.0, 0.2206], ["Ga", 0.6667, 0.3333, 0.2206], ["Ga", 0.8333, 0.6667, 0.2206], ["Ga", 0.8333, 0.1667, 0.2206], ["N", 0.1667, 0.6667, 0.2342], ["N", 0.3333, 1.0, 0.2342], ["N", 0.1667, 0.1667, 0.2342], ["N", 0.3333, 0.5, 0.2342], ["N", 0.5, 0.8333, 0.2342], ["N", 0.5, 0.3333, 0.2342], ["N", 0.6667, 0.6667, 0.2342], ["N", 0.8333, 1.0, 0.2342], ["N", 0.6667, 0.1667, 0.2342], ["N", 0.8333, 0.5, 0.2342], ["N", 0.0, 0.8333, 0.2342], ["N", 1.0, 0.3333, 0.2342], ["H", 0.3333, 1.0, 0.2559], ["H", 0.1667, 0.1667, 0.2559], ["H", 0.3333, 0.5, 0.2559], ["H", 0.5, 0.8333, 0.2559], ["H", 0.6667, 0.6667, 0.2559], ["H", 0.6667, 0.1667, 0.2559], ["H", 0.8333, 0.5, 0.2559], ["H", 0.0, 0.8333, 0.2559], ["H", 1.0, 0.3333, 0.2559], ["O", 0.3149, 0.707, 0.6356], ["O", 0.5021, 0.0065, 0.9627], ["Si", 0.611, 0.6076, 0.8413], ["Si", 0.8548, 0.8323, 0.7656], ["O", 0.0573, 0.6767, 0.9106], ["O", 0.9633, 0.8173, 0.6796], ["O", 0.9439, 0.1854, 0.7276], ["O", 0.6775, 0.072, 0.6494], ["Si", 0.13, 0.0782, 0.7898], ["O", 0.585, 0.72, 0.8239], ["O", 0.8763, 0.3005, 0.6734], ["Si", 0.1508, 0.8263, 0.8895], ["O", 0.1934, 0.6959, 0.87], ["O", 0.3519, 0.2615, 0.6366], ["O", 0.4671, 0.5668, 0.7244], ["O", 0.2755, 0.6573, 0.7291], ["O", 0.8907, 0.1817, 0.8688], ["N", 0.0863, 0.2273, 0.6773], ["O", 0.8419, 0.8141, 0.7316], ["O", 0.7115, 0.2307, 0.7278], ["Al", 0.8832, 0.7933, 0.8697], ["O", 0.1762, 0.9462, 0.9127], ["Si", 0.6711, 0.5133, 0.7869], ["O", 0.0159, 0.5174, 0.9621], ["Al", 0.5911, 0.2681, 0.7129], ["O", 0.1737, 0.9251, 0.7251], ["O", 0.4419, 0.0984, 0.625], ["Si", 0.2712, 0.0816, 0.714], ["O", 0.5967, 0.7174, 0.9204], ["O", 0.7626, 0.3214, 0.6277], ["O", 0.0348, 0.0311, 0.9598], ["O", 0.1388, 0.8327, 0.9628], ["Si", 0.9833, 0.8081, 0.6466], ["Si", 0.8941, 0.0499, 0.9483], ["O", 0.2474, 0.3274, 0.8607], ["O", 0.103, 0.1096, 0.8236], ["O", 0.0656, 0.1014, 0.8889], ["O", 0.8546, 0.65, 0.9612], ["N", 0.5621, 0.1261, 0.7919], ["O", 0.2757, 0.3841, 0.8062], ["O", 0.3594, 0.1748, 0.8754], ["O", 0.6217, 0.4375, 0.7166], ["O", 0.3372, 0.9253, 0.8812], ["N", 0.5923, 0.2384, 0.6752], ["Si", 0.1067, 0.2406, 0.7121], ["Al", 0.9091, 0.1205, 0.7656], ["N", 0.035, 0.9053, 0.7761], ["O", 0.1997, 0.3827, 0.635], ["Al", 0.973, 0.0738, 0.6569], ["O", 0.3501, 0.5217, 0.9157], ["O", 0.8347, 0.919, 0.8629], ["Al", 0.5767, 0.0763, 0.8282], ["O", 0.0533, 0.4205, 0.9109], ["Si", 0.1581, 0.6643, 0.6495], ["Si", 0.3211, 0.5496, 0.7139], ["Si", 0.7596, 0.8245, 0.9227], ["O", 0.8097, 0.9466, 0.7741], ["Al", 0.2833, 0.7154, 0.7659], ["Si", 0.4768, 0.636, 0.8966], ["O", 0.5289, 0.8299, 0.6802], ["Si", 0.1962, 0.4869, 0.8095], ["O", 0.5316, 0.4255, 0.7683], ["Al", 0.7376, 0.2725, 0.7907], ["O", 0.7655, 0.4418, 0.7889], ["O", 0.2938, 0.0786, 0.6808], ["O", 0.0678, 0.6899, 0.7484], ["O", 0.849, 0.7659, 0.9079], ["Al", 0.4012, 0.3398, 0.7928], ["Si", 0.3633, 0.8041, 0.8641], ["Si", 0.3384, 0.39, 0.652], ["Si", 0.9083, 0.0564, 0.8821], ["O", 0.12, 0.7859, 0.6355], ["O", 0.619, 0.818, 0.6341], ["Al", 0.1717, 0.9974, 0.9459], ["N", 0.3049, 0.151, 0.7869], ["O", 0.3201, 0.5592, 0.6792], ["Si", 0.447, 0.1047, 0.8834], ["Al", 0.0276, 0.3309, 0.6541], ["O", 0.5678, 0.1351, 0.8619], ["Al", 0.2406, 0.2181, 0.888], ["O", 0.8473, 0.6851, 0.6321], ["O", 0.8644, 0.2556, 0.7686], ["O", 0.77, 0.8801, 0.9601], ["O", 0.2752, 0.2635, 0.9245], ["O", 0.0763, 0.173, 0.7741], ["O", 0.1961, 0.3986, 0.7237], ["Al", 0.429, 0.1724, 0.6573], ["Si", 0.1603, 0.2709, 0.8325], ["O", 0.7614, 0.6798, 0.7809], ["Si", 0.7253, 0.2398, 0.6584], ["O", 0.7761, 0.2233, 0.8249], ["N", 0.83, 0.0002, 0.9155], ["Al", 0.8109, 0.7965, 0.6958], ["O", 0.3401, 0.1188, 0.9618], ["O", 0.0511, 0.5086, 0.6359], ["N", 0.9062, 0.1956, 0.9615], ["O", 0.8108, 0.9481, 0.6747], ["O", 0.2833, 0.8862, 0.7698], ["O", 0.9298, 0.4405, 0.8617], ["Si", 0.4983, 0.1401, 0.9497], ["Al", 0.0538, 0.5379, 0.8872], ["Si", 0.5478, 0.5132, 0.7024], ["O", 0.1853, 0.1594, 0.7231], ["O", 0.4235, 0.1419, 0.7319], ["O", 0.0167, 0.9666, 0.6345], ["O", 0.0524, 0.8263, 0.8651], ["N", 0.0613, 0.3501, 0.827], ["O", 0.6539, 0.6532, 0.6851], ["Al", 0.4098, 0.081, 0.7717], ["O", 0.1898, 0.3932, 0.9608], ["Al", 0.0051, 0.6667, 0.9467], ["O", 0.7673, 0.654, 0.8491], ["Si", 0.4606, 0.7502, 0.8154], ["Si", 0.9109, 0.3025, 0.8466], ["Al", 0.0261, 0.3738, 0.9453], ["Si", 0.8727, 0.2922, 0.7331], ["Si", 0.6614, 0.929, 0.6613], ["O", 0.6184, 0.2859, 0.9625], ["O", 0.4516, 0.4588, 0.962], ["O", 0.5663, 0.4765, 0.8179], ["O", 0.4997, 0.1344, 0.9161], ["Si", 0.1284, 0.8517, 0.7558], ["O", 0.4599, 0.5395, 0.6357], ["O", 0.1329, 0.6661, 0.6824], ["O", 0.4398, 0.7506, 0.8854], ["Si", 0.3235, 0.4083, 0.9401], ["O", 0.9749, 0.4449, 0.7232], ["O", 0.4422, 0.7602, 0.7819], ["O", 0.1683, 0.5538, 0.7824], ["Al", 0.4531, 0.6858, 0.6558], ["O", 0.418, 0.3933, 0.6818], ["O", 0.52, 0.5687, 0.8709], ["N", 0.4622, 0.8814, 0.8349], ["O", 0.9402, 0.1727, 0.6304], ["Al", 0.0962, 0.6158, 0.718], ["O", 0.3149, 0.614, 0.8288]]}, "structure_after_r2scan": {"lattice_angstrom": [[9.567, 5.524, 0.0], [-9.567, 5.524, 0.0], [0.0, 0.0, 47.092]], "sites_fractional": [["Ga", 0.9942, 0.495, 0.5963], ["Ga", 0.1598, 0.8299, 0.5922], ["Ga", 0.001, 0.0014, 0.5944], ["Ga", 0.1671, 0.336, 0.5954], ["Ga", 0.328, 0.6692, 0.5949], ["Ga", 0.3426, 0.1709, 0.5997], ["Ga", 0.4953, 0.5041, 0.598], ["Ga", 0.6604, 0.8345, 0.5955], ["Ga", 0.4898, 0.0113, 0.5958], ["Ga", 0.6712, 0.3253, 0.5962], ["Ga", 0.8279, 0.6648, 0.594], ["Ga", 0.8346, 0.1699, 0.5985], ["N", 0.1603, 0.6632, 0.5818], ["N", 0.3193, 0.9957, 0.5802], ["N", 0.1705, 0.1692, 0.5836], ["N", 0.3328, 0.505, 0.5816], ["N", 0.4935, 0.8392, 0.5833], ["N", 0.5066, 0.3403, 0.5845], ["N", 0.6607, 0.6671, 0.5828], ["N", 0.8305, 0.9981, 0.5831], ["N", 0.6646, 0.1581, 0.5808], ["N", 0.8323, 0.4997, 0.5822], ["N", 0.9956, 0.8328, 0.5808], ["N", 0.9991, 0.3339, 0.5822], ["Ga", 0.1657, 0.6656, 0.5403], ["Ga", 0.3321, 0.0002, 0.5399], ["Ga", 0.1684, 0.1672, 0.5416], ["Ga", 0.3337, 0.5006, 0.5406], ["Ga", 0.4991, 0.8352, 0.5413], ["Ga", 0.5012, 0.3344, 0.5421], ["Ga", 0.665, 0.6661, 0.541], ["Ga", 0.8326, 0.0004, 0.5413], ["Ga", 0.6669, 0.1652, 0.5404], ["Ga", 0.8333, 0.4994, 0.5408], ["Ga", 0.9996, 0.8336, 0.5398], ["Ga", 0.9994, 0.333, 0.541], ["N", 0.0, 0.5, 0.5271], ["N", 0.1667, 0.8333, 0.5271], ["N", 0.0, 0.0, 0.5271], ["N", 0.1667, 0.3333, 0.5271], ["N", 0.3333, 0.6667, 0.5271], ["N", 0.3333, 0.1667, 0.5271], ["N", 0.5, 0.5, 0.5271], ["N", 0.6667, 0.8333, 0.5271], ["N", 0.5, 0.0, 0.5271], ["N", 0.6667, 0.3333, 0.5271], ["N", 0.8333, 0.6667, 0.5271], ["N", 0.8333, 0.1667, 0.5271], ["Ga", 0.0, 0.5, 0.4855], ["Ga", 0.1667, 0.8333, 0.4855], ["Ga", 0.0, 0.0, 0.4855], ["Ga", 0.1667, 0.3333, 0.4855], ["Ga", 0.3333, 0.6667, 0.4855], ["Ga", 0.3333, 0.1667, 0.4855], ["Ga", 0.5, 0.5, 0.4855], ["Ga", 0.6667, 0.8333, 0.4855], ["Ga", 0.5, 0.0, 0.4855], ["Ga", 0.6667, 0.3333, 0.4855], ["Ga", 0.8333, 0.6667, 0.4855], ["Ga", 0.8333, 0.1667, 0.4855], ["N", 0.1667, 0.6667, 0.4719], ["N", 0.3333, 1.0, 0.4719], ["N", 0.1667, 0.1667, 0.4719], ["N", 0.3333, 0.5, 0.4719], ["N", 0.5, 0.8333, 0.4719], ["N", 0.5, 0.3333, 0.4719], ["N", 0.6667, 0.6667, 0.4719], ["N", 0.8333, 1.0, 0.4719], ["N", 0.6667, 0.1667, 0.4719], ["N", 0.8333, 0.5, 0.4719], ["N", 0.0, 0.8333, 0.4719], ["N", 1.0, 0.3333, 0.4719], ["Ga", 0.1667, 0.6667, 0.4304], ["Ga", 0.3333, 1.0, 0.4304], ["Ga", 0.1667, 0.1667, 0.4304], ["Ga", 0.3333, 0.5, 0.4304], ["Ga", 0.5, 0.8333, 0.4304], ["Ga", 0.5, 0.3333, 0.4304], ["Ga", 0.6667, 0.6667, 0.4304], ["Ga", 0.8333, 1.0, 0.4304], ["Ga", 0.6667, 0.1667, 0.4304], ["Ga", 0.8333, 0.5, 0.4304], ["Ga", 0.0, 0.8333, 0.4304], ["Ga", 1.0, 0.3333, 0.4304], ["N", 0.0, 0.5, 0.4168], ["N", 0.1667, 0.8333, 0.4168], ["N", 0.0, 0.0, 0.4168], ["N", 0.1667, 0.3333, 0.4168], ["N", 0.3333, 0.6667, 0.4168], ["N", 0.3333, 0.1667, 0.4168], ["N", 0.5, 0.5, 0.4168], ["N", 0.6667, 0.8333, 0.4168], ["N", 0.5, 0.0, 0.4168], ["N", 0.6667, 0.3333, 0.4168], ["N", 0.8333, 0.6667, 0.4168], ["N", 0.8333, 0.1667, 0.4168], ["Ga", 0.0, 0.5, 0.3752], ["Ga", 0.1667, 0.8333, 0.3752], ["Ga", 0.0, 0.0, 0.3752], ["Ga", 0.1667, 0.3333, 0.3752], ["Ga", 0.3333, 0.6667, 0.3752], ["Ga", 0.3333, 0.1667, 0.3752], ["Ga", 0.5, 0.5, 0.3752], ["Ga", 0.6667, 0.8333, 0.3752], ["Ga", 0.5, 0.0, 0.3752], ["Ga", 0.6667, 0.3333, 0.3752], ["Ga", 0.8333, 0.6667, 0.3752], ["Ga", 0.8333, 0.1667, 0.3752], ["N", 0.1667, 0.6667, 0.3616], ["N", 0.3333, 1.0, 0.3616], ["N", 0.1667, 0.1667, 0.3616], ["N", 0.3333, 0.5, 0.3616], ["N", 0.5, 0.8333, 0.3616], ["N", 0.5, 0.3333, 0.3616], ["N", 0.6667, 0.6667, 0.3616], ["N", 0.8333, 1.0, 0.3616], ["N", 0.6667, 0.1667, 0.3616], ["N", 0.8333, 0.5, 0.3616], ["N", 0.0, 0.8333, 0.3616], ["N", 1.0, 0.3333, 0.3616], ["H", 0.3333, 1.0, 0.3399], ["H", 0.1667, 0.1667, 0.3399], ["H", 0.3333, 0.5, 0.3399], ["H", 0.5, 0.8333, 0.3399], ["H", 0.6667, 0.6667, 0.3399], ["H", 0.6667, 0.1667, 0.3399], ["H", 0.8333, 0.5, 0.3399], ["H", 0.0, 0.8333, 0.3399], ["H", 1.0, 0.3333, 0.3399], ["Ga", 0.9993, 0.5009, 0.0011], ["Ga", 0.1674, 0.836, 0.0009], ["Ga", 0.0051, 0.0018, 0.0004], ["Ga", 0.1692, 0.3377, 0.9996], ["Ga", 0.3364, 0.6673, 0.0066], ["Ga", 0.34, 0.1656, 0.0003], ["Ga", 0.4982, 0.4942, 0.9987], ["Ga", 0.6811, 0.8353, 0.9981], ["Ga", 0.505, 0.0005, 0.0003], ["Ga", 0.6653, 0.3285, 0.999], ["Ga", 0.8352, 0.6629, 0.9981], ["Ga", 0.842, 0.1727, 0.9989], ["N", 0.1696, 0.6696, 0.0139], ["N", 0.336, 0.9977, 0.0147], ["N", 0.1731, 0.1711, 0.0123], ["N", 0.3359, 0.5009, 0.0144], ["N", 0.5093, 0.8329, 0.012], ["N", 0.5013, 0.3323, 0.0141], ["N", 0.6665, 0.6633, 0.0115], ["N", 0.8389, 0.0025, 0.0136], ["N", 0.6732, 0.1658, 0.0138], ["N", 0.8308, 0.495, 0.0138], ["N", 0.999, 0.834, 0.0142], ["N", 0.0066, 0.3392, 0.0145], ["Ga", 0.1653, 0.667, 0.0559], ["Ga", 0.3336, 0.9999, 0.0554], ["Ga", 0.1678, 0.1673, 0.0546], ["Ga", 0.3337, 0.4982, 0.0558], ["Ga", 0.5036, 0.8356, 0.0552], ["Ga", 0.5005, 0.3331, 0.055], ["Ga", 0.6669, 0.666, 0.0539], ["Ga", 0.8342, 0.0009, 0.0548], ["Ga", 0.6685, 0.1677, 0.0547], ["Ga", 0.8319, 0.4989, 0.0548], ["Ga", 0.9989, 0.8332, 0.0551], ["Ga", 0.0004, 0.3337, 0.0552], ["N", 0.0, 0.5, 0.0687], ["N", 0.1667, 0.8333, 0.0687], ["N", 0.0, 0.0, 0.0687], ["N", 0.1667, 0.3333, 0.0687], ["N", 0.3333, 0.6667, 0.0687], ["N", 0.3333, 0.1667, 0.0687], ["N", 0.5, 0.5, 0.0687], ["N", 0.6667, 0.8333, 0.0687], ["N", 0.5, 0.0, 0.0687], ["N", 0.6667, 0.3333, 0.0687], ["N", 0.8333, 0.6667, 0.0687], ["N", 0.8333, 0.1667, 0.0687], ["Ga", 0.0, 0.5, 0.1103], ["Ga", 0.1667, 0.8333, 0.1103], ["Ga", 0.0, 0.0, 0.1103], ["Ga", 0.1667, 0.3333, 0.1103], ["Ga", 0.3333, 0.6667, 0.1103], ["Ga", 0.3333, 0.1667, 0.1103], ["Ga", 0.5, 0.5, 0.1103], ["Ga", 0.6667, 0.8333, 0.1103], ["Ga", 0.5, 0.0, 0.1103], ["Ga", 0.6667, 0.3333, 0.1103], ["Ga", 0.8333, 0.6667, 0.1103], ["Ga", 0.8333, 0.1667, 0.1103], ["N", 0.1667, 0.6667, 0.1239], ["N", 0.3333, 1.0, 0.1239], ["N", 0.1667, 0.1667, 0.1239], ["N", 0.3333, 0.5, 0.1239], ["N", 0.5, 0.8333, 0.1239], ["N", 0.5, 0.3333, 0.1239], ["N", 0.6667, 0.6667, 0.1239], ["N", 0.8333, 1.0, 0.1239], ["N", 0.6667, 0.1667, 0.1239], ["N", 0.8333, 0.5, 0.1239], ["N", 0.0, 0.8333, 0.1239], ["N", 1.0, 0.3333, 0.1239], ["Ga", 0.1667, 0.6667, 0.1655], ["Ga", 0.3333, 1.0, 0.1655], ["Ga", 0.1667, 0.1667, 0.1655], ["Ga", 0.3333, 0.5, 0.1655], ["Ga", 0.5, 0.8333, 0.1655], ["Ga", 0.5, 0.3333, 0.1655], ["Ga", 0.6667, 0.6667, 0.1655], ["Ga", 0.8333, 1.0, 0.1655], ["Ga", 0.6667, 0.1667, 0.1655], ["Ga", 0.8333, 0.5, 0.1655], ["Ga", 0.0, 0.8333, 0.1655], ["Ga", 1.0, 0.3333, 0.1655], ["N", 0.0, 0.5, 0.179], ["N", 0.1667, 0.8333, 0.179], ["N", 0.0, 0.0, 0.179], ["N", 0.1667, 0.3333, 0.179], ["N", 0.3333, 0.6667, 0.179], ["N", 0.3333, 0.1667, 0.179], ["N", 0.5, 0.5, 0.179], ["N", 0.6667, 0.8333, 0.179], ["N", 0.5, 0.0, 0.179], ["N", 0.6667, 0.3333, 0.179], ["N", 0.8333, 0.6667, 0.179], ["N", 0.8333, 0.1667, 0.179], ["Ga", 0.0, 0.5, 0.2206], ["Ga", 0.1667, 0.8333, 0.2206], ["Ga", 0.0, 0.0, 0.2206], ["Ga", 0.1667, 0.3333, 0.2206], ["Ga", 0.3333, 0.6667, 0.2206], ["Ga", 0.3333, 0.1667, 0.2206], ["Ga", 0.5, 0.5, 0.2206], ["Ga", 0.6667, 0.8333, 0.2206], ["Ga", 0.5, 0.0, 0.2206], ["Ga", 0.6667, 0.3333, 0.2206], ["Ga", 0.8333, 0.6667, 0.2206], ["Ga", 0.8333, 0.1667, 0.2206], ["N", 0.1667, 0.6667, 0.2342], ["N", 0.3333, 1.0, 0.2342], ["N", 0.1667, 0.1667, 0.2342], ["N", 0.3333, 0.5, 0.2342], ["N", 0.5, 0.8333, 0.2342], ["N", 0.5, 0.3333, 0.2342], ["N", 0.6667, 0.6667, 0.2342], ["N", 0.8333, 1.0, 0.2342], ["N", 0.6667, 0.1667, 0.2342], ["N", 0.8333, 0.5, 0.2342], ["N", 0.0, 0.8333, 0.2342], ["N", 1.0, 0.3333, 0.2342], ["H", 0.3333, 1.0, 0.2559], ["H", 0.1667, 0.1667, 0.2559], ["H", 0.3333, 0.5, 0.2559], ["H", 0.5, 0.8333, 0.2559], ["H", 0.6667, 0.6667, 0.2559], ["H", 0.6667, 0.1667, 0.2559], ["H", 0.8333, 0.5, 0.2559], ["H", 0.0, 0.8333, 0.2559], ["H", 1.0, 0.3333, 0.2559], ["O", 0.3161, 0.7028, 0.636], ["O", 0.4975, 0.0018, 0.962], ["Si", 0.6104, 0.5964, 0.8421], ["Si", 0.8611, 0.8273, 0.7662], ["O", 0.0517, 0.6687, 0.9102], ["O", 0.9714, 0.8167, 0.6799], ["O", 0.9525, 0.1803, 0.7265], ["O", 0.6771, 0.0629, 0.6511], ["Si", 0.1366, 0.0742, 0.7897], ["O", 0.5841, 0.7082, 0.8247], ["O", 0.8812, 0.2949, 0.6731], ["Si", 0.1513, 0.8187, 0.889], ["O", 0.1936, 0.6912, 0.8705], ["O", 0.343, 0.2571, 0.6372], ["O", 0.4775, 0.5673, 0.7231], ["O", 0.2827, 0.6529, 0.7285], ["O", 0.8954, 0.1773, 0.8683], ["N", 0.1075, 0.2358, 0.6762], ["O", 0.8478, 0.8073, 0.732], ["O", 0.7191, 0.2219, 0.7254], ["Al", 0.8827, 0.7877, 0.8703], ["O", 0.1786, 0.9381, 0.9125], ["Si", 0.674, 0.5084, 0.787], ["O", 0.0116, 0.5131, 0.9619], ["Al", 0.5971, 0.2626, 0.7126], ["O", 0.1801, 0.918, 0.7249], ["O", 0.4512, 0.1088, 0.6245], ["Si", 0.2779, 0.0737, 0.7136], ["O", 0.5922, 0.7066, 0.9205], ["O", 0.7692, 0.3036, 0.6263], ["O", 0.0286, 0.026, 0.9591], ["O", 0.1318, 0.8282, 0.9625], ["Si", 0.9878, 0.8078, 0.6469], ["Si", 0.887, 0.0449, 0.9475], ["O", 0.2348, 0.3167, 0.862], ["O", 0.1057, 0.1051, 0.8233], ["O", 0.0584, 0.0893, 0.892], ["O", 0.8488, 0.6441, 0.961], ["N", 0.5669, 0.1185, 0.7913], ["O", 0.2804, 0.3793, 0.8071], ["O", 0.3501, 0.1636, 0.8748], ["O", 0.6283, 0.4315, 0.7174], ["O", 0.339, 0.9203, 0.8806], ["N", 0.6, 0.2432, 0.6742], ["Si", 0.1166, 0.2375, 0.7121], ["Al", 0.9161, 0.1156, 0.7653], ["N", 0.0412, 0.9007, 0.7761], ["O", 0.1973, 0.3855, 0.6339], ["Al", 0.9802, 0.0742, 0.6574], ["O", 0.3455, 0.5134, 0.9158], ["O", 0.8357, 0.9135, 0.8626], ["Al", 0.5784, 0.071, 0.8277], ["O", 0.0526, 0.4154, 0.9108], ["Si", 0.1594, 0.6624, 0.6496], ["Si", 0.328, 0.5439, 0.7141], ["Si", 0.7535, 0.8184, 0.9228], ["O", 0.8158, 0.9423, 0.774], ["Al", 0.2937, 0.7121, 0.7659], ["Si", 0.4729, 0.6255, 0.8965], ["O", 0.532, 0.8167, 0.6808], ["Si", 0.1996, 0.4816, 0.8091], ["O", 0.5328, 0.4269, 0.7685], ["Al", 0.7407, 0.2654, 0.7902], ["O", 0.7656, 0.4334, 0.7877], ["O", 0.3008, 0.0714, 0.6804], ["O", 0.0678, 0.683, 0.7479], ["O", 0.8482, 0.7645, 0.9086], ["Al", 0.4069, 0.3351, 0.7936], ["Si", 0.3646, 0.7984, 0.8639], ["Si", 0.3248, 0.3824, 0.6548], ["Si", 0.9047, 0.049, 0.8824], ["O", 0.1241, 0.7857, 0.6355], ["O", 0.6219, 0.8135, 0.6343], ["Al", 0.1664, 0.9931, 0.9449], ["N", 0.3111, 0.147, 0.7869], ["O", 0.3197, 0.542, 0.6787], ["Si", 0.444, 0.0997, 0.8825], ["Al", 0.031, 0.3307, 0.6534], ["O", 0.5655, 0.1339, 0.8609], ["Al", 0.2325, 0.2063, 0.8883], ["O", 0.8525, 0.6851, 0.6321], ["O", 0.8676, 0.2483, 0.7676], ["O", 0.7632, 0.8756, 0.9601], ["O", 0.2719, 0.2548, 0.9246], ["O", 0.0838, 0.1685, 0.7732], ["O", 0.2075, 0.3929, 0.7246], ["Al", 0.4331, 0.179, 0.6574], ["Si", 0.1599, 0.2654, 0.8324], ["O", 0.7669, 0.6753, 0.7817], ["Si", 0.7287, 0.2327, 0.6586], ["O", 0.778, 0.2173, 0.8247], ["N", 0.8179, 0.9926, 0.9151], ["Al", 0.8178, 0.7903, 0.6964], ["O", 0.3348, 0.113, 0.9614], ["O", 0.0495, 0.5089, 0.6356], ["N", 0.9007, 0.1912, 0.961], ["O", 0.8175, 0.9451, 0.6752], ["O", 0.2883, 0.8788, 0.7694], ["O", 0.9313, 0.4352, 0.8612], ["Si", 0.4931, 0.1354, 0.9489], ["Al", 0.0516, 0.5314, 0.8871], ["Si", 0.5564, 0.507, 0.7022], ["O", 0.1891, 0.1497, 0.7219], ["O", 0.4301, 0.1366, 0.7313], ["O", 0.0208, 0.9657, 0.6345], ["O", 0.0517, 0.8211, 0.8651], ["N", 0.0619, 0.3444, 0.8258], ["O", 0.6657, 0.6452, 0.6846], ["Al", 0.4141, 0.0753, 0.7717], ["O", 0.185, 0.3863, 0.9605], ["Al", 0.9995, 0.6621, 0.9461], ["O", 0.766, 0.6451, 0.8507], ["Si", 0.4639, 0.7439, 0.8158], ["Si", 0.9135, 0.2974, 0.846], ["Al", 0.0219, 0.3692, 0.945], ["Si", 0.8792, 0.2858, 0.7324], ["Si", 0.6648, 0.9204, 0.6623], ["O", 0.6128, 0.2802, 0.9623], ["O", 0.4454, 0.4496, 0.9622], ["O", 0.5696, 0.467, 0.8185], ["O", 0.4974, 0.1331, 0.9153], ["Si", 0.1329, 0.8449, 0.7558], ["O", 0.4553, 0.5314, 0.6365], ["O", 0.1371, 0.6612, 0.6825], ["O", 0.4389, 0.7418, 0.8852], ["Si", 0.3185, 0.3998, 0.94], ["O", 0.984, 0.4381, 0.7225], ["O", 0.4504, 0.7542, 0.7822], ["O", 0.177, 0.5482, 0.7813], ["Al", 0.4532, 0.6773, 0.6556], ["O", 0.4259, 0.3856, 0.682], ["O", 0.5145, 0.5548, 0.8712], ["N", 0.4654, 0.8758, 0.835], ["O", 0.9433, 0.1685, 0.6308], ["Al", 0.1016, 0.6109, 0.7182], ["O", 0.3145, 0.6099, 0.8287]]}, "definitions": "The barrier for holes is the channel's valence edge less the insulator's, and that for electrons is the insulator's conduction edge less the channel's. By our own rule, the glass's valence edge passes over one filled level for every 20 anions, which in oxides usually puts it 0.2 to 0.7 eV under the highest, and with nitrogen can put it further. Its conduction edge passes over up to as many empty levels that are spread over fewer than ten atoms.", "run_times": ["r²SCAN and HSE06 on the channel's crystal (4 atoms): 11 s on 16 vCPUs (Intel Xeon).", "melt, quench and vibrations of the glass with PET-MAD, 6 runs (122 atoms): 3,260 to 3,949 s each on 4 vCPUs (AMD EPYC).", "r²SCAN relaxation of the glass in the DFT code, 6 runs (122 atoms): 110 to 464 s each on 16 vCPUs (AMD EPYC, Intel Xeon).", "levels of the glass in the DFT code, once with HSE06 and twice with dielectric-dependent PBE0, 6 runs (122 atoms): 209 to 330 s each on 16 vCPUs (AMD EPYC, Intel Xeon).", "melt and quench of the insulator on the channel with PET-MAD, 10 runs (304 atoms): 671 to 2,157 s each on 16 vCPUs (AMD EPYC, Intel Xeon).", "r²SCAN relaxation of the stack in the DFT code, 10 runs (394 atoms): 447 to 1,573 s each on 16 vCPUs (AMD EPYC, Intel Xeon)."]}